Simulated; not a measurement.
{"property": "binding energies and charge levels of a defect pair", "host": "wurtzite ZnO", "formula": "ZnO", "space_group": "P6_3mc", "defect": "N on a site of O next to Sn on a site of Zn", "symbol": "N_O–Sn_Zn", "method": "The defects' values and the gaps are calculated by DFT, and not measured. The main ones are the hybrid HSE06's, with PBE0's and r²SCAN's beside them where those were obtained. The program is the DFT code, a plane-wave PAW code, at 420 eV, with one mean-value k-point in each supercell. In every functional the cell is held at r²SCAN's lattice, and the host's sites and the distances between them are r²SCAN's. At each charge r²SCAN relaxed many starts in the small cell (sites, bonds made or broken, spins and random moves), and the best of those in the main cell. HSE06 then relaxed the best few at the charges that might be stable, with further starts where a carrier might settle on one atom. PBE0, whose gap is wider, relaxed HSE06's lowest states again. Charged cells have Kumagai and Oba's correction (Phys. Rev. B 89, 195205), by our own code, with the static permittivity. Band edges are the perfect crystal's in the same functional, a hybrid's from a coarse mesh plus r²SCAN's change to a fine one, and they aren't shifted to the measured gap. As a check of the size, r²SCAN's lowest structures were relaxed again in the large cell. There is no spin–orbit coupling, dispersion term or vibrational energy. Each run's spin is collinear and fixed. Open shells with no net spin were tried only on dangling bonds in a covalent crystal, or where some moments had turned over by themselves. Holes on separate anions were mostly tried only with parallel spins, so their net spin is undecided.", "known_error": "Against 60 measured levels of pairs, most of them in Si and none a deep one in an oxide, this method's HSE06 missed by 0.09 eV on average and by at most 0.42, so close levels or spins may be in the wrong order, and 14 of the 60 came out metastable or at or beyond a band's edge. Against 18 measured binding energies HSE06 missed by 0.21 eV on average and by at most 0.74, nearly always binding too strongly. Other functionals' values weren't checked against measurements. Levels in wide-gap oxides and nitrides are probably less sure, since they move with the share of exact exchange. The large cell moved about 95% of r²SCAN's levels and bindings by 0.09 eV or less, though it tends to move a layered host's further. Searching 61 defects again, with three times the random moves, found a lower state in HSE06 for 5 of them, by 0.2 to 0.5 eV, and at 7 of 183 stable charges.", "definitions": "The two parts are nearest neighbours of their kinds of site, and an interstitial lies beside its partner or on an atom beside it. A binding energy is the separate parts' energy less the pair's, so it's positive where they attract. At a fixed charge the parts share it in the cheapest way that their counted states allow, which may leave a hole (h⁺) or an electron (e⁻) to the crystal. At a given Fermi level each has its own stable charge, and electrons come and go at that level. A neutral defect is the lowest of its neutral state and its charged ones with their carriers given to the crystal, at the band's edge or self-trapped. Each charge has the lowest sites, shape and spin that were found for it, so a level may join states on unlike sites. Levels are thermodynamic. Stable charges, structures and unlabelled values are HSE06's. A level at or just beyond an edge is of a localised state, and may lie inside the real gap, above all where HSE06's is too narrow. Another functional's values are for the same charges, from its own valence band, and may lie outside its own gap. They're left out where no such state was obtained in it, or its lowest isn't counted. A state isn't counted if a carrier has over 30% of its weight spread on the far half of the atoms, so shallow, hydrogen-like levels are missing, and such a donor or acceptor shows as charged across the gap. Nor is one in which the host breaks down at an extreme charge, by joining its anions with more holes than the parts bring or by further atoms leaving their sites, though most that have a milder charge's shape do count, as do most pairs with v_O at +2. Such states weren't searched in full. A state's energy is its cell's less the perfect cell's, with its electrons exchanged at the valence band's top and no reservoir for its atoms. Its nearest atoms are in Å from its middle. An atom's moment is the spin in its share of the cell, which can be a neighbour's dangling bond's. A small v is a vacancy.", "notes_with_values_in_HSE06_unless_they_name_another_method": ["Some of these results are doubtful; see the notes after them."], "band_gap_eV": {"HSE06": 2.53, "PBE0": 3.21, "r2SCAN": 1.24}, "binding_energies": {"at_fixed_charge": [{"reaction": "N_O(-1) + Sn_Zn(+2) → N_O–Sn_Zn(+1)", "binding_eV": {"HSE06": 1.93, "PBE0": 1.94, "r2SCAN": 1.8, "r2SCAN_in_the_large_cell": 1.79}}], "by_fermi_level_in_HSE06": [{"fermi_level": "the valence band's top", "reaction": "N_O(+3) + Sn_Zn(+2) + 4 e⁻ → N_O–Sn_Zn(+1)", "binding_eV": {"HSE06": -0.93}}, {"fermi_level": "mid-gap", "reaction": "N_O(0) + Sn_Zn(+2) + e⁻ → N_O–Sn_Zn(+1)", "binding_eV": {"HSE06": 1.81}}, {"fermi_level": "the conduction band's bottom", "reaction": "N_O(-1) + Sn_Zn(+1) → N_O–Sn_Zn(+1) + e⁻", "binding_eV": {"HSE06": 1.72}}], "between_neutral_defects_in_HSE06": {"binding_eV": {"HSE06": 2.85}, "with_their_carriers_in_the_crystal": ["N_O–Sn_Zn(+1)", "Sn_Zn(+1)"]}, "further_apart_in_r2SCAN": {"charge": 1, "about": "Some pairings beyond nearest neighbours, on the nearest pair's kinds of site, each relaxed once at its spin, with no search. A negative energy means that it's bound more strongly.", "pairings": [{"sites_apart_Å": 3.23, "energy_above_the_nearest_pair_eV": {"r2SCAN": 0.41}}, {"sites_apart_Å": 3.79, "energy_above_the_nearest_pair_eV": {"r2SCAN": 0.93}}, {"sites_apart_Å": 3.79, "energy_above_the_nearest_pair_eV": {"r2SCAN": 0.95}}, {"sites_apart_Å": 3.79, "energy_above_the_nearest_pair_eV": {"r2SCAN": 0.96}}, {"sites_apart_Å": 4.57, "energy_above_the_nearest_pair_eV": {"r2SCAN": 1.03}}, {"sites_apart_Å": 4.57, "energy_above_the_nearest_pair_eV": {"r2SCAN": 1.04}}]}}, "stable_charges_in_HSE06": [1], "charge_transition_levels": [], "parts_alone": {"N_O": {"stable_charges_in_HSE06": [3, 0, -1], "charge_transition_levels": [{"transition": "(+3/0)", "above_valence_band_eV": {"HSE06": 0.49, "PBE0": 0.86, "r2SCAN": -0.55, "r2SCAN_in_the_large_cell": -0.56}, "below_conduction_band_in_HSE06_eV": 2.04}, {"transition": "(0/-1)", "above_valence_band_eV": {"HSE06": 1.39, "PBE0": 1.76, "r2SCAN": 0.65, "r2SCAN_in_the_large_cell": 0.64}, "below_conduction_band_in_HSE06_eV": 1.14}], "levels_of_metastable_charges_between": [{"transition": "(+3/+2)", "above_valence_band_eV": {"HSE06": 0.79, "PBE0": 1.16}, "below_conduction_band_in_HSE06_eV": 1.74}, {"transition": "(+2/+1)", "above_valence_band_eV": {"HSE06": 0.33, "PBE0": 0.7}, "below_conduction_band_in_HSE06_eV": 2.2}, {"transition": "(+1/0)", "above_valence_band_eV": {"HSE06": 0.35, "PBE0": 0.72, "r2SCAN": -0.1, "r2SCAN_in_the_large_cell": -0.1}, "below_conduction_band_in_HSE06_eV": 2.18}]}, "Sn_Zn": {"stable_charges_in_HSE06": [2, 1], "charge_transition_levels": [{"transition": "(+2/+1)", "above_valence_band_eV": {"HSE06": 2.31, "PBE0": 2.7, "r2SCAN": 1.24, "r2SCAN_in_the_large_cell": 1.18}, "below_conduction_band_in_HSE06_eV": 0.22}], "levels_at_or_just_beyond_an_edge_in_HSE06": [{"transition": "(+1/0)", "above_valence_band_eV": {"HSE06": 2.59, "PBE0": 2.96, "r2SCAN": 1.53, "r2SCAN_in_the_large_cell": 1.42}, "below_conduction_band_in_HSE06_eV": -0.06, "below_conduction_band_in_PBE0_eV": 0.25}]}}, "states": [{"method": "HSE06", "charge": 3, "stable_for_fermi_levels_eV": null, "net_spin_μB": 0, "structure": "One O lies between the sites, with 1 N at 1.53 Å and 3 Zn at 2.08 to 2.12 Å. One Sn lies on a 4-fold site of Zn, with 3 O at 1.97 Å and 1 N at 2.04 Å. One N lies 0.84 Å from a 4-fold site of O, with 1 O at 1.53 Å, 2 Zn at 1.96 to 2.03 Å and 1 Sn at 2.04 Å. A 4-fold site of O is empty, 1.00 Å from the O, 3.75 Å from the Sn and 2.47 Å from the N.", "energy_eV": {"HSE06": -2525.609}, "of_which_Kumagai_Oba_correction_eV": 1.823}, {"method": "HSE06", "charge": 2, "stable_for_fermi_levels_eV": null, "net_spin_μB": 1, "structure": "One N lies on a 4-fold site of O, with 1 Sn at 2.01 Å and 3 Zn at 2.02 to 2.15 Å. One Sn lies on a 4-fold site of Zn, with 3 O at 1.97 to 1.98 Å and 1 N at 2.01 Å. Those two atoms are 2.01 Å apart. Its largest moments, in μB, are 0.66 on N.", "energy_eV": {"HSE06": -2526.472}, "of_which_Kumagai_Oba_correction_eV": 0.936}, {"method": "HSE06", "charge": 1, "stable_for_fermi_levels_eV": [0.0, 2.53], "net_spin_μB": 0, "structure": "One N lies on a 4-fold site of O, with 1 Sn at 1.96 Å and 3 Zn at 1.97 to 1.98 Å. One Sn lies on a 4-fold site of Zn, with 1 N at 1.96 Å and 3 O at 1.99 to 2.00 Å. Those two atoms are 1.96 Å apart.", "energy_eV": {"HSE06": -2526.69}, "of_which_Kumagai_Oba_correction_eV": 0.29, "nearest_atoms": ["N -0.81 0.47 -0.30", "Sn 0.81 -0.47 0.30", "Zn -2.40 -0.49 0.35", "Zn -0.78 2.33 0.34", "Zn -0.80 0.46 -2.28", "O 0.89 -2.37 -0.27", "O 2.50 0.41 -0.27", "O 0.89 -0.51 2.30"]}], "search": {"charges_tried": [-1, 0, 1, 2, 3], "r2SCAN_relaxations_in_the_small_cell": 261, "r2SCAN_relaxations_in_the_main_cell": 15, "HSE06_relaxations": 4}, "host_crystal": {"lattice": "relaxed in r²SCAN", "primitive_cell_Å": ["3.2351 0.0000 0.0000", "-1.6176 2.8017 0.0000", "0.0000 0.0000 5.2112"], "atoms_Å": ["Zn 0.0000 1.8678 5.2096", "Zn 1.6176 0.9339 2.6040", "O 0.0000 1.8678 1.9767", "O 1.6176 0.9339 4.5823"], "static_permittivity_in_r2SCAN_xx_yy_zz": [8.8, 8.8, 9.7], "supercells": {"small": {"atoms": 72, "nearest_image_Å": 10}, "main": {"atoms": 140, "nearest_image_Å": 12.4, "matrix": [[2, 4, -1], [1, -3, -1], [-4, -3, -1]], "k_point": [0.23, -0.23, 0.25]}, "large": {"atoms": 280, "nearest_image_Å": 16}}}, "notes_on_the_results": {"notes_with_values_in_HSE06_unless_they_name_another_method": ["N_O(+3) has more of the host's atoms off their sites than at -1, so its further carriers may be held by the rearranged host as much as by the defect."]}, "run_times": ["search of many r²SCAN relaxations, four at a time, in the small cell, 8 runs (72 atoms): 586 to 1,552 s each on 16 vCPUs (AMD EPYC, Intel Xeon).", "r²SCAN relaxation, in the main cell, 23 runs: 40 to 328 s each on 8 vCPUs (AMD EPYC, Intel Xeon).", "HSE06 band edges, in the primitive cell (4 atoms): 8 s on 32 vCPUs (AMD EPYC).", "r²SCAN band edges, in the primitive cell, 2 runs (4 atoms): 5 to 10 s each on 32 vCPUs (AMD EPYC).", "HSE06 relaxation, in the main cell, 5 runs: 5 to 20 s each on one H100.", "r²SCAN relaxation, in the large cell: 57 s on 32 vCPUs (AMD EPYC).", "r²SCAN relaxation, in the large cell: 6 s on one H100.", "PBE0 relaxation, in the main cell, 2 runs: 5 to 6 s each on one H100.", "PBE0 band edges, in the primitive cell (4 atoms): 7 s on 32 vCPUs (AMD EPYC)."]}